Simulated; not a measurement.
{"material": "amorphous SiO₂/largely crystalline HfO₂ with an oxide layer of Ta, at 3.6×10¹⁴ cations/cm²", "family": "thinner and thicker dipole layers between amorphous silica and largely crystalline hafnia", "design": {"dopant": "Ta", "codopant": null, "share": 50, "cations": 4}, "added_cations_1e14_per_cm2": {"Ta": 3.63}, "method": "Learned potentials made this structure. NEP89 quenched the two films, and PET-MAD relaxed them, and then, with every mass set to 25 u, melted the middle of the stack at 5000 K, held it at 3200 K for 4.5 ps, cooled it to 1400 K in 9 ps and then to 100 K, and relaxed it. r²SCAN at 500 eV (PAW, Γ point, dipole correction) then relaxed it for up to 12 steps, towards 0.12 eV/Å. Atoms tagged 0 stayed where the potentials put them, and those tagged 2 moved as one body. The undoped stacks' and crystalline oxides' values were calculated beforehand in the DFT code, with the same PAW files. A threshold shift is the vacuum step of a blank, which is the same stack with a layer of HfO₂, less this stack's. The blank's layer has as many cations as this one. What HSE06 adds to the blank is taken from a blank with eight. No cell was tested for whether bonds still join the silica to the hafnia.", "check_against_measurements": "At this dose the method failed its check. With La, Al and Y, mean shifts from the blank were 0.165 V off, where predicting no shift gives 0.166, though the three came out in the measured order. From the stack with no layer, which wasn't the check's zero, they were 0.05 V off. The measured values were interpolated or scaled from other doses, and the other elements and quantities are unchecked at this one. Measured with Ta alone, in other stacks: about +0.1 V from a cap of unknown dose (Sato et al., VLSI Symposium 2008).", "limits": "There is no silicon channel, gate metal or fixed charge, and the layer was put at the interface by hand. The potentials have no explicit long-range electrostatics. PET-MAD's energies favour large dipoles more than r²SCAN's do, so it probably exaggerates differences between layers. The slab's free faces can set its gap. The melt's height is fixed by an assumed volume for each oxide, which the added thickness mostly repeats.", "note": "This is one small glass. Its step scatters from glass to glass by 0.6 to 1.2 V, depending on the layer, so only the mean of many is a prediction. A state's shares are as the DFT code divides it among the atoms, and another division would give other shares.", "zero_of_the_shifts": "The blank only adds HfO₂ to HfO₂, which should shift nothing, yet its vacuum step lies 0.21 ± 0.05 V from that of the stack with no layer, for an unknown cause. So the zero of these shifts is unsure by about that much, and those from the blank were mostly more negative than the measured ones.", "threshold_shift_of_all_cells_V": {"mean": -0.264, "standard_error": 0.068, "cells": 128, "mean_from_the_stack_with_no_layer": -0.051}, "r2SCAN": {"vacuum_step_hafnia_less_silica_eV": -1.909, "slab_gap_eV": 4.345, "highest_filled_state_shares": {"O": 0.96, "Si": 0.04, "Hf": 0.0, "Ta": 0.0}, "lowest_empty_state_shares": {"O": 0.39, "Si": 0.0, "Hf": 0.58, "Ta": 0.03}, "threshold_shift_V": 0.827, "largest_force_left_eV_per_angstrom": 0.112, "dopants": {"Ta": {"effective_coordination_number": 4.84, "oxygen_bond_angstrom": 1.93, "share_of_its_oxygens_on_Si": 0.22, "share_of_its_oxygens_on_Hf": 0.72}}, "Si_O_Si_bridges": 45, "oxygens_on_one_Si": 6, "O_O_bonds": 0}, "structure_from_the_learned_potentials": {"cell_angstrom": [10.5, 10.5, 28.0], "elements": "O O Si Si Si Si O Si O O O Si O O O O O O O O Si Si Si Si O O O O O O O Si O O O O O O Si O Si O O O Si Si Si Si O O Si Si Si O O O Si O O O O O O Si Si Si O O O O O O Hf O O O Hf O Hf O O Hf Hf O Hf O O O O Hf O Hf Hf O O O O O O O O O O O O O O O O Hf O O Hf Hf O Hf O O O O Hf Hf Hf O Hf Hf Hf Hf O O O O O O Hf O O O O Hf Hf O O Hf O Ta O O O O Ta O Ta O O Ta O O", "tags": "01000011111001110101001001000010001001101101101111101111101100010011000011211122222122212221112211222121211111121222211212121221121122211211212111111111111111", "positions_angstrom": [[1.488, 1.186, 6.819], [3.75, 1.248, 10.063], [5.208, 3.607, 6.163], [2.001, 6.512, 8.384], [0.108, 1.765, 7.513], [2.524, 10.424, 6.593], [9.491, 1.026, 11.364], [7.908, 0.805, 11.697], [3.418, 3.428, 11.536], [3.556, 1.005, 12.755], [9.619, 9.39, 15.502], [10.142, 4.735, 7.813], [2.964, 9.984, 8.112], [8.096, 6.576, 15.148], [5.213, 9.457, 9.614], [7.344, 4.858, 17.245], [0.076, 7.246, 5.019], [7.834, 10.359, 13.011], [6.92, 10.474, 6.031], [3.82, 8.354, 13.664], [5.449, 0.636, 6.365], [6.545, 5.991, 6.304], [4.335, 4.764, 11.48], [3.738, 6.014, 6.028], [5.057, 3.62, 7.779], [6.553, 3.656, 9.793], [7.717, 6.801, 5.548], [5.443, 2.107, 5.686], [2.614, 6.814, 5.195], [1.752, 9.341, 5.661], [2.041, 7.405, 9.748], [5.653, 4.68, 8.842], [9.348, 0.839, 7.004], [1.266, 7.563, 7.388], [7.25, 0.509, 10.241], [9.539, 5.99, 6.993], [3.376, 6.123, 7.613], [2.626, 9.241, 11.566], [8.904, 5.075, 10.548], [9.103, 8.836, 6.134], [4.654, 7.05, 13.165], [0.143, 1.817, 9.106], [10.342, 3.314, 7.033], [0.788, 9.981, 9.901], [6.895, 3.493, 11.391], [9.23, 7.217, 5.948], [3.075, 1.865, 11.416], [7.324, 7.338, 11.499], [4.551, 5.236, 9.92], [9.177, 4.498, 9.08], [0.317, 0.951, 10.457], [4.172, 0.146, 8.99], [1.45, 8.668, 10.611], [8.449, 3.926, 11.576], [10.196, 5.776, 11.206], [0.272, 8.222, 11.59], [10.096, 6.976, 12.307], [7.96, 9.428, 8.228], [1.488, 1.695, 11.292], [6.945, 2.058, 12.108], [6.523, 4.466, 5.737], [3.907, 4.44, 5.6], [3.986, 0.092, 5.845], [6.882, 9.622, 9.512], [1.427, 7.761, 5.771], [8.323, 10.082, 6.802], [5.771, 4.384, 12.144], [3.716, 5.987, 12.341], [5.176, 6.732, 5.838], [1.083, 5.178, 8.424], [6.45, 5.825, 7.955], [5.37, 0.556, 7.985], [7.496, 1.132, 18.759], [5.832, 5.718, 19.393], [7.542, 4.223, 21.158], [8.528, 7.318, 12.585], [9.515, 9.159, 17.688], [9.316, 0.177, 19.33], [7.543, 8.004, 22.537], [0.548, 6.757, 20.956], [4.043, 4.229, 21.168], [5.794, 5.34, 21.442], [4.041, 8.007, 22.543], [9.811, 7.042, 17.101], [5.793, 0.095, 21.45], [0.543, 4.228, 21.168], [9.293, 1.458, 22.93], [6.501, 3.069, 15.608], [2.292, 1.463, 22.937], [4.043, 2.759, 22.561], [5.793, 1.46, 22.928], [0.411, 6.71, 18.838], [7.725, 6.368, 18.808], [2.277, 5.86, 19.209], [2.293, 9.155, 22.974], [2.293, 3.907, 22.981], [0.932, 10.468, 13.367], [1.39, 3.106, 18.185], [9.289, 3.903, 22.979], [0.546, 9.482, 21.158], [4.035, 1.51, 20.974], [6.11, 2.586, 18.186], [2.291, 6.713, 22.921], [1.384, 5.328, 16.372], [7.541, 1.505, 20.972], [9.038, 2.449, 18.096], [3.816, 0.828, 17.209], [4.993, 5.979, 16.965], [3.778, 8.37, 18.061], [7.917, 10.222, 14.984], [0.49, 0.343, 17.25], [4.031, 6.758, 20.957], [0.448, 0.668, 15.175], [0.545, 8.005, 22.542], [5.795, 9.151, 22.969], [2.293, 0.101, 21.455], [7.543, 9.478, 21.151], [2.277, 0.531, 19.261], [6.43, 8.878, 15.183], [4.041, 9.482, 21.158], [2.548, 9.8, 17.457], [0.543, 2.758, 22.562], [4.244, 1.709, 18.839], [9.294, 6.708, 22.91], [0.384, 1.604, 18.85], [9.293, 5.339, 21.442], [2.292, 5.345, 21.446], [4.09, 6.589, 18.733], [5.722, 0.349, 19.367], [5.796, 3.905, 22.98], [1.448, 2.404, 15.495], [3.944, 3.885, 15.638], [5.791, 6.711, 22.908], [0.545, 1.51, 20.975], [7.543, 2.756, 22.558], [1.003, 8.568, 18.203], [9.148, 7.935, 19.244], [9.292, 9.148, 22.967], [9.428, 5.347, 19.318], [10.092, 6.059, 15.392], [9.294, 0.095, 21.451], [7.035, 7.726, 17.563], [7.541, 6.752, 20.954], [8.37, 3.183, 16.296], [7.523, 8.558, 10.516], [2.726, 9.908, 13.363], [3.85, 3.629, 18.062], [9.025, 1.488, 15.202], [5.873, 7.439, 12.163], [2.283, 9.949, 15.39], [2.274, 3.704, 16.562], [5.3, 6.384, 14.474], [6.491, 7.13, 15.796], [9.595, 4.21, 15.281], [0.331, 6.674, 13.693], [5.453, 4.033, 16.868], [7.829, 10.456, 17.181], [7.603, 6.064, 10.527]]}, "structure_after_r2SCAN": {"cell_angstrom": [10.5, 10.5, 28.0], "elements": "O O Si Si Si Si O Si O O O Si O O O O O O O O Si Si Si Si O O O O O O O Si O O O O O O Si O Si O O O Si Si Si Si O O Si Si Si O O O Si O O O O O O Si Si Si O O O O O O Hf O O O Hf O Hf O O Hf Hf O Hf O O O O Hf O Hf Hf O O O O O O O O O O O O O O O O Hf O O Hf Hf O Hf O O O O Hf Hf Hf O Hf Hf Hf Hf O O O O O O Hf O O O O Hf Hf O O Hf O Ta O O O O Ta O Ta O O Ta O O", "tags": "01000011111001110101001001000010001001101101101111101111101100010011000011211122222122212221112211222121211111121222211212121221121122211211212111111111111111", "positions_angstrom": [[1.488, 1.186, 6.819], [3.75, 1.244, 10.061], [5.208, 3.607, 6.163], [2.001, 6.512, 8.384], [0.108, 1.765, 7.513], [2.524, 10.424, 6.593], [9.518, 0.961, 11.393], [7.933, 0.746, 11.719], [3.422, 3.39, 11.557], [3.63, 0.946, 12.734], [9.756, 9.059, 15.449], [10.142, 4.735, 7.813], [2.964, 9.984, 8.112], [8.231, 6.169, 15.077], [5.218, 9.459, 9.618], [7.553, 4.466, 17.249], [0.076, 7.246, 5.019], [7.846, 10.271, 13.016], [6.92, 10.474, 6.031], [3.972, 8.26, 13.676], [5.449, 0.636, 6.365], [6.545, 5.991, 6.304], [4.359, 4.707, 11.483], [3.738, 6.014, 6.028], [5.057, 3.62, 7.779], [6.56, 3.637, 9.78], [7.717, 6.801, 5.548], [5.443, 2.107, 5.686], [2.614, 6.814, 5.195], [1.752, 9.341, 5.661], [2.063, 7.378, 9.752], [5.653, 4.68, 8.842], [9.348, 0.839, 7.004], [1.266, 7.563, 7.388], [7.279, 0.472, 10.256], [9.539, 5.99, 6.993], [3.376, 6.123, 7.613], [2.744, 9.149, 11.545], [8.927, 5.026, 10.537], [9.103, 8.836, 6.134], [4.747, 6.931, 13.178], [0.157, 1.769, 9.114], [10.342, 3.314, 7.033], [0.827, 9.939, 9.956], [6.918, 3.433, 11.371], [9.23, 7.217, 5.948], [3.092, 1.825, 11.434], [7.389, 7.298, 11.492], [4.557, 5.211, 9.933], [9.178, 4.461, 9.066], [0.338, 0.914, 10.473], [4.172, 0.146, 8.99], [1.504, 8.625, 10.638], [8.469, 3.875, 11.56], [10.226, 5.729, 11.175], [0.369, 8.156, 11.655], [10.157, 6.896, 12.307], [7.96, 9.428, 8.228], [1.502, 1.653, 11.324], [6.976, 2.008, 12.112], [6.523, 4.466, 5.737], [3.907, 4.44, 5.6], [3.986, 0.092, 5.845], [6.888, 9.601, 9.514], [1.427, 7.761, 5.771], [8.323, 10.082, 6.802], [5.796, 4.318, 12.137], [3.754, 5.922, 12.363], [5.176, 6.732, 5.838], [1.083, 5.178, 8.424], [6.45, 5.825, 7.955], [5.37, 0.556, 7.985], [7.695, 0.758, 18.737], [6.043, 5.322, 19.354], [7.756, 3.808, 21.12], [8.599, 7.291, 12.578], [9.68, 8.767, 17.644], [9.511, -0.224, 19.294], [7.757, 7.589, 22.499], [0.762, 6.343, 20.917], [4.257, 3.814, 21.129], [6.007, 4.925, 21.403], [4.255, 7.592, 22.505], [9.955, 6.634, 17.067], [6.007, -0.319, 21.412], [0.757, 3.813, 21.129], [9.506, 1.043, 22.892], [6.697, 2.664, 15.626], [2.506, 1.048, 22.899], [4.256, 2.344, 22.523], [6.007, 1.045, 22.889], [0.617, 6.331, 18.792], [7.941, 5.976, 18.76], [2.489, 5.472, 19.163], [2.507, 8.74, 22.936], [2.506, 3.493, 22.942], [1.073, 10.274, 13.341], [1.607, 2.707, 18.159], [9.503, 3.489, 22.941], [0.759, 9.067, 21.119], [4.249, 1.095, 20.936], [6.306, 2.206, 18.199], [2.505, 6.298, 22.882], [1.562, 4.974, 16.332], [7.755, 1.091, 20.934], [9.247, 2.067, 18.079], [4.042, 0.425, 17.17], [5.226, 5.606, 16.942], [3.95, 7.97, 18.0], [8.054, 9.93, 14.966], [0.673, -0.034, 17.238], [4.245, 6.343, 20.919], [0.596, 0.341, 15.178], [0.758, 7.59, 22.504], [6.009, 8.736, 22.931], [2.507, -0.314, 21.417], [7.757, 9.063, 21.113], [2.492, 0.117, 19.218], [6.629, 8.542, 15.165], [4.255, 9.068, 21.119], [2.731, 9.425, 17.405], [0.756, 2.344, 22.524], [4.444, 1.3, 18.805], [9.508, 6.293, 22.871], [0.577, 1.223, 18.816], [9.507, 4.924, 21.403], [2.506, 4.93, 21.408], [4.296, 6.206, 18.703], [5.93, -0.051, 19.333], [6.01, 3.49, 22.942], [1.625, 2.072, 15.477], [4.143, 3.526, 15.633], [6.005, 6.296, 22.87], [0.758, 1.095, 20.936], [7.756, 2.342, 22.52], [1.179, 8.164, 18.101], [9.373, 7.547, 19.221], [9.505, 8.734, 22.929], [9.641, 4.959, 19.28], [10.252, 5.717, 15.339], [9.508, -0.32, 21.412], [7.288, 7.363, 17.515], [7.755, 6.337, 20.915], [8.576, 2.838, 16.285], [7.524, 8.522, 10.508], [2.885, 9.799, 13.329], [4.057, 3.24, 18.038], [9.203, 1.162, 15.216], [5.955, 7.331, 12.186], [2.419, 9.679, 15.36], [2.464, 3.356, 16.537], [5.356, 6.198, 14.471], [6.663, 6.789, 15.758], [9.776, 3.865, 15.245], [0.386, 6.479, 13.668], [5.657, 3.645, 16.867], [7.998, 10.107, 17.145], [7.649, 6.03, 10.519]]}, "run_times": ["melt and quench of 2 cells with the learned potential PET-MAD, 64 runs (158 atoms): 1,997 to 5,531 s each on 4 vCPUs (AMD EPYC, Intel Xeon).", "r²SCAN relaxation, 128 runs (158 atoms): 118 to 1,079 s each on 16 vCPUs (AMD EPYC, Intel Xeon).", "HSE06 single point, 4 runs (158 atoms): 459 to 984 s each on 16 vCPUs (AMD EPYC, Intel Xeon)."]}